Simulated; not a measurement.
{"material": "amorphous SiO₂/largely crystalline HfO₂ with an oxide layer of 50% La and 50% Sr", "family": "dipole layers between amorphous silica and largely crystalline hafnia", "design": {"dopant": "La", "codopant": "Sr", "share": 50}, "added_cations_1e14_per_cm2": {"La": 3.63, "Sr": 3.63}, "method": "Learned potentials made this structure. NEP89 quenched the two films, and PET-MAD relaxed them, and then, with every mass set to 25 u, melted the middle of the stack at 5000 K, held it at 3200 K for 4.5 ps, cooled it to 1400 K in 9 ps and then to 100 K, and relaxed it. r²SCAN at 500 eV (PAW, Γ point, dipole correction) then relaxed it for up to 12 steps, towards 0.12 eV/Å. Atoms tagged 0 stayed where the potentials put them, and those tagged 2 moved as one body. The undoped stacks' and crystalline oxides' values were calculated beforehand in the DFT code, with the same PAW files. A threshold shift is the vacuum step of a blank, which is the same stack with a layer of HfO₂, less this stack's.", "check_against_measurements": "This method missed its check: for six elements, differences between mean shifts were 0.32 V off, where 0.25 was allowed and predicting no change gives 0.44. That supports a large change's direction, and not its size. The other quantities are unchecked. Measured with Sr alone, in other stacks: the most negative of five caps of unknown dose (Kirsch et al., Applied Physics Letters, 2008), whose shifts were 0.25 to 0.6 V in size (Sivasubramani et al., VLSI Symposium 2007).", "limits": "There is no silicon channel, gate metal or fixed charge, and the layer was put at the interface by hand. The potentials have no explicit long-range electrostatics. PET-MAD's energies favour large dipoles more than r²SCAN's do, so it probably exaggerates differences between layers. The slab's free faces can set its gap. The melt's height is fixed by an assumed volume for each oxide, which the added thickness mostly repeats.", "note": "This is one small glass. Its step scatters from glass to glass by 0.6 to 1.2 V, depending on the layer, so only the mean of many is a prediction. A state's shares are as the DFT code divides it among the atoms, and another division would give other shares.", "zero_of_the_shifts": "The blank only adds HfO₂ to HfO₂, which should shift nothing, yet its vacuum step lies 0.26 ± 0.05 V from that of the stack with no layer, for an unknown cause. So the zero of these shifts is unsure by about that much, and those from the blank were mostly more negative than the measured ones.", "threshold_shift_of_all_cells_V": {"mean": -0.976, "standard_error": 0.083, "cells": 127, "mean_from_the_stack_with_no_layer": -0.716}, "r2SCAN": {"vacuum_step_hafnia_less_silica_eV": -0.47, "slab_gap_eV": 4.004, "highest_filled_state_shares": {"Si": 0.04, "O": 0.95, "Hf": 0.0, "Sr": 0.01, "La": 0.0}, "lowest_empty_state_shares": {"Si": 0.05, "O": 0.45, "Hf": 0.48, "Sr": 0.0, "La": 0.02}, "threshold_shift_V": -1.325, "largest_force_left_eV_per_angstrom": 0.362, "dopants": {"La": {"effective_coordination_number": 5.03, "oxygen_bond_angstrom": 2.386, "share_of_its_oxygens_on_Si": 0.56, "share_of_its_oxygens_on_Hf": 0.44}, "Sr": {"effective_coordination_number": 5.38, "oxygen_bond_angstrom": 2.55, "share_of_its_oxygens_on_Si": 0.5, "share_of_its_oxygens_on_Hf": 0.6}}, "Si_O_Si_bridges": 41, "oxygens_on_one_Si": 14, "O_O_bonds": 0}, "structure_from_the_learned_potentials": {"cell_angstrom": [10.5, 10.5, 29.0], "elements": "Si O O Si O O Si O O O O O O O O O O O Si Si O Si O O O O Si Si O O Si O O Si Si O Si O Si Si O O O O Si Si O O O O O O O Si Si O O O Si Si Si O O Si O O O Si O O O Si O O O O Hf O O O O Hf O O O O Hf O O O O O O Hf O Hf O O Hf O O O O Hf Hf Hf Hf Hf O Hf Hf Hf Hf O Hf Hf Hf O Hf O O O O Hf O Hf O O O O O O O O O O Hf O O Hf O Hf O O Sr O Sr La O O O O O O Sr O O O Sr La La La", "tags": "001001101000110110010000100110111011001001111000011011011100100101110101111211211112112222121222212212221121211121221122111221112212122211222112111111111111111111", "positions_angstrom": [[9.808, 4.388, 6.077], [6.827, 3.411, 7.871], [2.92, 5.308, 13.353], [0.954, 9.727, 6.524], [6.502, 7.398, 5.528], [6.451, 4.96, 10.046], [2.982, 4.458, 9.2], [2.878, 5.903, 8.433], [8.131, 7.273, 9.894], [0.759, 0.532, 5.538], [5.803, 4.938, 6.08], [9.678, 7.114, 7.532], [6.625, 6.604, 12.053], [9.098, 7.642, 15.27], [9.866, 4.404, 7.692], [2.487, 8.043, 9.042], [9.301, 9.975, 12.007], [4.779, 7.23, 7.365], [6.358, 0.833, 6.512], [10.246, 9.982, 10.739], [8.28, 4.0, 5.682], [10.03, 7.358, 5.969], [0.396, 3.266, 5.584], [7.738, 0.859, 7.411], [8.714, 5.372, 11.534], [0.888, 8.255, 5.843], [6.811, 3.658, 6.274], [2.133, 5.434, 11.969], [1.149, 0.288, 10.89], [4.859, 0.7, 7.228], [0.191, 4.454, 9.055], [3.337, 9.38, 11.217], [0.681, 4.664, 12.268], [3.263, 0.778, 7.663], [5.898, 3.626, 9.204], [3.058, 4.699, 10.821], [3.914, 7.117, 8.708], [10.159, 9.804, 7.546], [0.09, 8.332, 15.611], [6.037, 6.415, 6.723], [4.265, 3.652, 8.69], [6.869, 3.657, 14.289], [6.053, 2.406, 10.183], [1.611, 3.705, 8.856], [7.441, 6.073, 10.806], [0.844, 1.93, 6.389], [7.196, 6.24, 7.882], [6.655, 10.052, 5.531], [10.175, 5.834, 5.402], [3.285, 1.358, 11.955], [0.479, 5.991, 9.522], [2.39, 1.992, 6.952], [1.826, 6.936, 11.426], [2.83, 0.398, 10.799], [7.415, 8.677, 5.925], [0.132, 8.53, 10.109], [9.923, 3.588, 10.209], [3.252, 0.805, 9.272], [9.21, 0.554, 8.058], [8.287, 7.394, 8.3], [7.847, 2.506, 13.739], [6.299, 2.237, 5.668], [8.869, 8.301, 5.281], [1.276, 7.394, 9.946], [10.222, 1.77, 7.589], [4.722, 7.368, 10.097], [10.372, 9.92, 15.179], [4.596, 8.35, 11.514], [7.6, 8.695, 7.568], [9.185, 0.298, 9.651], [2.43, 9.941, 7.192], [9.718, 4.15, 11.72], [6.228, 8.193, 19.664], [4.315, 7.536, 12.888], [2.901, 5.044, 16.143], [6.209, 9.22, 23.708], [7.472, 7.124, 16.248], [8.037, 8.203, 17.992], [2.71, 9.222, 23.71], [9.406, 2.851, 19.421], [6.259, 5.712, 20.111], [9.57, 9.547, 18.431], [4.528, 5.739, 18.104], [4.455, 6.817, 21.705], [0.863, 5.826, 17.982], [3.882, 3.044, 18.211], [4.453, 2.819, 23.282], [9.707, 6.781, 23.666], [0.957, 9.542, 21.896], [2.707, 3.968, 23.719], [7.995, 0.328, 17.999], [6.204, 1.526, 23.652], [9.837, 3.464, 16.547], [2.707, 0.157, 22.176], [0.949, 1.571, 21.696], [6.209, 0.157, 22.179], [4.453, 1.566, 21.696], [0.433, 0.681, 17.824], [9.708, 0.161, 22.182], [9.709, 9.224, 23.714], [9.633, 5.601, 20.047], [4.458, 9.54, 21.89], [7.957, 1.57, 21.7], [4.459, 8.073, 23.286], [0.794, 1.736, 19.587], [7.842, 1.595, 19.603], [0.954, 2.819, 23.286], [2.788, 4.694, 18.055], [6.202, 3.968, 23.709], [0.995, 7.01, 19.627], [7.856, 6.819, 19.61], [9.864, 4.461, 18.269], [7.96, 8.073, 23.287], [2.558, 8.194, 19.447], [6.205, 5.408, 22.185], [2.706, 5.408, 22.192], [4.477, 7.076, 19.512], [6.216, 0.355, 20.074], [0.958, 8.075, 23.291], [9.705, 1.529, 23.657], [2.674, 5.661, 20.03], [2.652, 0.856, 19.848], [8.536, 1.596, 14.918], [9.707, 5.411, 22.193], [7.96, 6.819, 21.704], [4.636, 1.725, 19.455], [9.719, 0.348, 20.071], [6.401, 2.783, 19.067], [7.958, 4.293, 21.899], [7.961, 9.542, 21.894], [9.803, 8.156, 19.815], [2.707, 6.78, 23.662], [1.177, 2.073, 14.95], [2.703, 1.526, 23.647], [0.956, 4.295, 21.904], [6.21, 6.778, 23.657], [6.183, 9.479, 18.036], [4.54, 8.318, 17.779], [4.452, 4.29, 21.894], [7.955, 2.822, 23.286], [9.704, 3.97, 23.718], [10.222, 1.538, 15.989], [1.228, 3.411, 18.692], [0.953, 6.822, 21.708], [2.036, 0.22, 13.68], [3.015, 9.442, 15.493], [7.965, 9.77, 13.994], [6.958, 0.516, 10.84], [6.577, 8.894, 16.071], [4.813, 0.481, 17.91], [9.125, 3.134, 12.828], [5.928, 9.248, 11.609], [6.012, 6.129, 15.337], [1.17, 7.358, 14.955], [0.982, 4.615, 14.857], [8.066, 5.641, 17.756], [7.088, 1.373, 12.887], [0.368, 8.495, 17.257], [5.966, 4.069, 16.988], [2.722, 9.844, 17.63], [3.588, 7.283, 15.19], [5.389, 5.172, 13.146]]}, "structure_after_r2SCAN": {"cell_angstrom": [10.5, 10.5, 29.0], "elements": "Si O O Si O O Si O O O O O O O O O O O Si Si O Si O O O O Si Si O O Si O O Si Si O Si O Si Si O O O O Si Si O O O O O O O Si Si O O O Si Si Si O O Si O O O Si O O O Si O O O O Hf O O O O Hf O O O O Hf O O O O O O Hf O Hf O O Hf O O O O Hf Hf Hf Hf Hf O Hf Hf Hf Hf O Hf Hf Hf O Hf O O O O Hf O Hf O O O O O O O O O O Hf O O Hf O Hf O O Sr O Sr La O O O O O O Sr O O O Sr La La La", "tags": "001001101000110110010000100110111011001001111000011011011100100101110101111211211112112222121222212212221121211121221122111221112212122211222112111111111111111111", "positions_angstrom": [[9.808, 4.388, 6.077], [6.827, 3.411, 7.871], [2.738, 5.289, 13.333], [0.954, 9.727, 6.524], [6.502, 7.398, 5.528], [6.326, 5.063, 10.018], [2.978, 4.456, 9.192], [2.878, 5.903, 8.433], [8.044, 7.338, 9.891], [0.759, 0.532, 5.538], [5.803, 4.938, 6.08], [9.678, 7.114, 7.532], [6.681, 6.609, 12.114], [8.683, 7.401, 15.084], [9.866, 4.404, 7.692], [2.472, 8.024, 9.025], [9.783, 9.824, 12.106], [4.779, 7.23, 7.365], [6.358, 0.833, 6.512], [10.251, 9.905, 10.604], [8.28, 4.0, 5.682], [10.03, 7.358, 5.969], [0.396, 3.266, 5.584], [7.738, 0.859, 7.411], [8.682, 5.281, 11.303], [0.888, 8.255, 5.843], [6.811, 3.658, 6.274], [2.012, 5.429, 11.93], [1.122, 0.242, 10.368], [4.859, 0.7, 7.228], [0.212, 4.389, 9.029], [3.34, 9.431, 11.152], [0.581, 4.625, 12.142], [3.263, 0.778, 7.663], [5.881, 3.69, 9.199], [3.021, 4.722, 10.811], [3.914, 7.117, 8.708], [10.159, 9.804, 7.546], [-0.368, 8.129, 15.516], [6.037, 6.415, 6.723], [4.265, 3.652, 8.69], [6.55, 3.335, 13.506], [6.009, 2.506, 10.218], [1.64, 3.671, 8.808], [7.393, 6.105, 10.802], [0.844, 1.93, 6.389], [7.196, 6.24, 7.882], [6.655, 10.052, 5.531], [10.175, 5.834, 5.402], [2.909, 1.379, 11.933], [0.483, 5.922, 9.48], [2.39, 1.992, 6.952], [1.731, 6.939, 11.387], [2.73, 0.407, 10.724], [7.415, 8.677, 5.925], [0.035, 8.44, 9.942], [9.939, 3.452, 10.105], [3.446, 0.804, 9.27], [9.21, 0.554, 8.058], [8.287, 7.394, 8.3], [7.676, 2.255, 13.198], [6.299, 2.237, 5.668], [8.869, 8.301, 5.281], [1.23, 7.355, 9.881], [10.222, 1.77, 7.589], [4.745, 7.443, 10.06], [9.862, 9.718, 15.132], [4.543, 8.359, 11.517], [7.6, 8.695, 7.568], [9.037, 0.186, 9.637], [2.43, 9.941, 7.192], [9.654, 4.051, 11.578], [5.61, 8.133, 19.33], [4.188, 7.462, 12.787], [2.409, 4.849, 16.021], [5.559, 9.172, 23.479], [7.014, 6.932, 15.996], [7.458, 8.074, 17.707], [2.061, 9.175, 23.481], [8.765, 2.735, 19.185], [5.629, 5.667, 19.885], [8.947, 9.445, 18.205], [3.882, 5.681, 17.94], [3.806, 6.769, 21.476], [0.244, 5.689, 17.746], [3.25, 2.954, 18.107], [3.804, 2.772, 23.053], [9.057, 6.733, 23.438], [0.308, 9.494, 21.668], [2.057, 3.92, 23.49], [7.355, 0.206, 17.748], [5.555, 1.479, 23.424], [9.238, 3.325, 16.318], [2.058, 0.109, 21.947], [0.3, 1.524, 21.468], [5.56, 0.11, 21.951], [3.803, 1.519, 21.467], [-0.188, 0.552, 17.616], [9.059, 0.114, 21.954], [9.059, 9.177, 23.485], [9.009, 5.522, 19.806], [3.808, 9.492, 21.662], [7.308, 1.523, 21.471], [3.809, 8.026, 23.057], [0.157, 1.618, 19.367], [7.198, 1.471, 19.375], [0.305, 2.772, 23.058], [2.151, 4.588, 17.916], [5.552, 3.92, 23.48], [0.348, 6.951, 19.355], [7.236, 6.734, 19.376], [9.241, 4.333, 18.052], [7.31, 8.026, 23.058], [1.936, 8.121, 19.191], [5.556, 5.36, 21.956], [2.056, 5.361, 21.963], [3.835, 7.049, 19.293], [5.586, 0.272, 19.879], [0.308, 8.028, 23.062], [9.056, 1.481, 23.428], [2.007, 5.613, 19.82], [2.02, 0.74, 19.624], [8.088, 1.358, 14.506], [9.058, 5.363, 21.964], [7.311, 6.772, 21.475], [4.012, 1.57, 19.256], [9.063, 0.25, 19.84], [5.764, 2.671, 18.874], [7.308, 4.246, 21.67], [7.312, 9.494, 21.665], [9.141, 8.085, 19.62], [2.058, 6.733, 23.434], [0.671, 1.891, 14.844], [2.054, 1.478, 23.418], [0.307, 4.247, 21.676], [5.561, 6.73, 23.428], [5.576, 9.332, 17.647], [3.895, 8.21, 17.46], [3.803, 4.243, 21.665], [7.306, 2.774, 23.057], [9.055, 3.923, 23.49], [9.635, 1.4, 15.771], [0.594, 3.292, 18.496], [0.304, 6.774, 21.48], [1.418, 0.052, 13.472], [2.527, 9.34, 15.235], [7.702, 9.45, 13.445], [6.468, 0.39, 10.253], [5.997, 8.628, 15.739], [4.232, 0.37, 17.664], [9.085, 3.048, 12.686], [5.896, 9.234, 11.675], [5.601, 5.804, 15.148], [0.764, 7.2, 14.886], [0.566, 4.465, 14.708], [7.464, 5.509, 17.549], [7.308, 1.088, 12.137], [-0.167, 8.291, 17.181], [5.245, 4.004, 16.926], [2.107, 9.782, 17.339], [3.24, 7.18, 15.09], [5.19, 5.037, 12.88]]}, "run_times": ["melt and quench of 2 cells with the learned potential PET-MAD, 64 runs (162 atoms): 2,197 to 5,242 s each on 4 vCPUs (AMD EPYC, Intel Xeon).", "r²SCAN relaxation, 128 runs (162 atoms): 117 to 1,333 s each on 16 vCPUs (AMD EPYC, Intel Xeon).", "HSE06 single point, 4 runs (162 atoms): 443 to 691 s each on 16 vCPUs (AMD EPYC)."]}